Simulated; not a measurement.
{"formula": "Mo2B", "space_group": "I4/mcm", "property": "shifts of the vibrations at Γ with pressure", "method": {"name": "harmonic modes at Γ, from force constants by perturbation theory in r²SCAN, in cells with 2% less and more volume, with the shape and atoms relaxed", "program": "The DFT code, with our own scripts for the modes and their slopes", "known_error": "In our only test on a metal, Sb, the slope was nearly twice the measured one, while in 14 insulators without moments, half of 62 measured slopes, all under 10 cm⁻¹ per GPa, were met within 0.4."}, "notes": ["A Grüneisen parameter is −d ln ν/d ln V, and a slope is that times the frequency over the bulk modulus, both at zero pressure and 0 K.", "A line whose frequency is imaginary or zero is given no shift.", "A negative frequency is an imaginary one.", "The k-points can move a metal's low modes far: in our tests a denser mesh raised one by half in one metal, and made a large imaginary one real in another."], "caution": "Some of these results are doubtful; see the notes after them.", "structure": {"cell": {"a": 5.539, "c": 4.749}, "sites": [["Mo", "8h", 0.1695, 0.6695, 0], ["B", "4a", 0, 0, 0.25]], "relaxed_in": "r²SCAN", "starting_structure": "a measured one from the Crystallography Open Database"}, "values": {"highest_mode_slope_cm-1_per_GPa": null, "highest_mode_gruneisen_parameter": null, "least_gruneisen_parameter_of_modes_from_50_cm-1": null, "modes": [{"frequency_cm-1": -149, "symmetry": "A2g", "allowed_in": "neither Raman nor infrared", "gruneisen_parameter": null, "slope_cm-1_per_GPa": null, "kinetic_energy_and_motion": "Mo 50%, B 50%"}, {"frequency_cm-1": 215, "symmetry": "Eu", "allowed_in": "infrared", "gruneisen_parameter": null, "slope_cm-1_per_GPa": null, "kinetic_energy_and_motion": "Mo 98%"}, {"frequency_cm-1": 222, "symmetry": "Eg", "allowed_in": "Raman", "gruneisen_parameter": null, "slope_cm-1_per_GPa": null, "kinetic_energy_and_motion": "Mo 96%"}, {"frequency_cm-1": 231, "symmetry": "B1u", "allowed_in": "neither Raman nor infrared", "gruneisen_parameter": null, "slope_cm-1_per_GPa": null, "kinetic_energy_and_motion": "Mo 100%"}, {"frequency_cm-1": 236, "symmetry": "A1g", "allowed_in": "Raman", "gruneisen_parameter": null, "slope_cm-1_per_GPa": null, "kinetic_energy_and_motion": "Mo 100%"}, {"frequency_cm-1": 248, "symmetry": "B1g", "allowed_in": "Raman", "gruneisen_parameter": null, "slope_cm-1_per_GPa": null, "kinetic_energy_and_motion": "Mo 100%"}, {"frequency_cm-1": 250, "symmetry": "B2g", "allowed_in": "Raman", "gruneisen_parameter": null, "slope_cm-1_per_GPa": null, "kinetic_energy_and_motion": "Mo 100%"}, {"frequency_cm-1": 367, "symmetry": "A2g", "allowed_in": "neither Raman nor infrared", "gruneisen_parameter": null, "slope_cm-1_per_GPa": null, "kinetic_energy_and_motion": "B 50%, Mo 50%; stretches Mo–B"}, {"frequency_cm-1": 408, "symmetry": "A2u", "allowed_in": "infrared", "gruneisen_parameter": null, "slope_cm-1_per_GPa": null, "kinetic_energy_and_motion": "B 95%; stretches Mo–B"}, {"frequency_cm-1": 555, "symmetry": "Eg", "allowed_in": "Raman", "gruneisen_parameter": null, "slope_cm-1_per_GPa": null, "kinetic_energy_and_motion": "B 96%; stretches Mo–B"}, {"frequency_cm-1": 576, "symmetry": "Eu", "allowed_in": "infrared", "gruneisen_parameter": null, "slope_cm-1_per_GPa": null, "kinetic_energy_and_motion": "B 92%; stretches Mo–B"}], "bulk_modulus_GPa": 304, "percent_change_of_axes_for_1_percent_of_volume": {"a": 0.33, "c": 0.34}}, "measured": ["Measured: bulk modulus 310 GPa (powder, XRD in a diamond anvil cell to 40 GPa)."], "ground_state": {"method": "r²SCAN", "program": "dft", "energy_above_hull_meV_per_atom": 24, "magnetic_order": "none"}, "notes_on_the_results": {"notes": ["If it's really a metal, free electrons largely hide the infrared lines.", "An imaginary frequency means that in r²SCAN the crystal would distort along that vibration. Moving the atoms along the vibration at 149i cm⁻¹ would lower the space group to I4/m.", "No shift counts as a value, since the structure is unstable as calculated.", "Its harmonic spectrum, by frozen waves, has a mode of 140i cm⁻¹ at Γ, so the crystal may distort at 0 K, and all of this is for the undistorted structure.", "The remaining notes are on the crystal's structure and ground state.", "Learned potentials relaxed some other structures of this formula and put them higher, and DFT didn't calculate them, so one may still be lower."]}, "run_times": {"this_property": ["r²SCAN relaxation in a fixed cell, 5 runs (6 atoms, 11×11×11 k-mesh): from 5 s to 9 s (both of those: 3 steps) on 16 vCPUs (AMD EPYC), summing to 32 s.", "r²SCAN DFPT Γ-point phonons with their ground state, 3 runs (6 atoms, 11×11×11 k-mesh): 2.1 to 2.7 min each on 16 vCPUs (AMD EPYC), summing to 7.1 min.", "Together these used 2.0 vCPU-hours."]}}